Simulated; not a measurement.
{"formula": "ZnP2N4", "space_group": "R-3", "property": "surface energy and band edges", "of": {"face": "(0 2 -2 1)", "termination": "P, with N at 0.20 Å, P at 0.37 Å and ZnN3 at 0.55 Å beneath it as cut"}, "method": {"name": "r²SCAN on a slab, with HSE06 for the band edges that are marked so", "program": "dft", "known_error": "In our tests on ten faces, ionisation energies were on average 0.4 eV off in HSE06 and 0.8 in r²SCAN, and up to 1.1 and 1.7 too low (MgO), and seven faces' affinities 0.3 and 0.4 eV off on average, and up to 0.9 and 1.2; the surface energy is untested."}, "notes": ["The band edges given are the crystal's own.", "Broken P–N bonds may be left dangling, and a face that rebonds can have a far lower energy and other band edges.", "The surface stress is rough: in our test on one face of a metal, it went from 0.8 to 1.9 N/m with the mesh and the thickness.", "The cut parts a slightly buckled plane of atoms, and a face that ends in the whole plane can have very different values.", "The cut breaks 8.7 P–N (1.63 to 1.64 Å) and 4.3 Zn–N (1.97 to 2.03 Å) bonds per nm², for the two new faces together.", "The slab is bare and stoichiometric. A learned potential (PET-OMat) chose its cut and starting positions, from which r²SCAN relaxed it, with its middle held. A reconstruction may have been missed.", "The remaining notes are on the crystal's structure and ground state.", "The gap in r²SCAN is typically 20 to 30% too narrow, by our tests."], "caution": "Some of these results are doubtful; see the notes after them.", "structure": {"cell": {"a": 13.271, "c": 8.724}, "sites": [["Zn", "18f", 0.0179, 0.2123, 0.2548], ["P", "18f", 0.004, 0.2024, 0.9173], ["P", "18f", 0.0223, 0.2147, 0.584], ["N", "18f", 0.0031, 0.6509, 0.7524], ["N", "18f", 0.0613, 0.194, 0.7537], ["N", "18f", 0.0886, 0.2122, 0.0568], ["N", "18f", 0.1069, 0.2172, 0.4462]], "relaxed_in": "r²SCAN", "starting_structure": "a guess, made by putting other elements into another crystal's structure, and relaxing or resizing it with learned potentials", "slab": {"atoms": 210, "thickness_A": 24.0, "surface_cell": {"a": 9.62, "b": 9.62, "gamma": 92.8}}}, "values": {"surface_energy_J_per_m2": 2.41, "ionisation_energy_eV": 6.65, "electron_affinity_eV": 1.67, "ionisation_energy_hse06_eV": 7.23, "electron_affinity_hse06_eV": 1.31, "work_function_eV": 6.38, "gap_at_face_eV": 0.0, "tensile_surface_stress_averaged_over_directions_N_per_m": 0.9, "outer_atoms_move_out_from_slab_middle_A": {"P": -0.53}}, "ground_state": {"method": "r²SCAN", "program": "dft", "energy_above_hull_meV_per_atom": 0, "magnetic_order": "none"}, "notes_on_the_results": {"notes": ["Relaxing moves Zn atoms by up to 1.6 Å, so the values are of a face that has rearranged, and may no longer end as it was cut.", "The face has states of its own at the Fermi level. Moments or a larger reconstruction could open a gap and lower the energy.", "HSE06 was run on a mesh that is coarse for a slab with no gap, so its band edges are less sure."]}, "run_times": {"this_property": ["The learned potential PET-OMat, first guess at the structure, which DFT may not use (42 atoms): 11 s on 4 vCPUs (Intel Xeon).", "The learned potential PET-OMat, screening and relaxations of candidate slabs, 4 runs: from 4.2 min (at most 128 atoms, 1 face) to 14 min (at most 200 atoms, 5 faces) on 16 vCPUs (AMD EPYC), summing to 37 min.", "r²SCAN relaxation in a fixed cell, 10 runs (cell with vacuum): from 27 s (84 atoms, 4 k-points, 8 steps) to 8.4 min (126 atoms, 25 k-points, 7 steps) on 16 vCPUs, summing to 29 min.", "r²SCAN single point, 14 runs: from 12 s (84 atoms, 4 k-points, cell with vacuum) to 6.8 min (210 atoms, 36 k-points, cell with vacuum) on 16 vCPUs, summing to 30 min.", "r²SCAN single point, 2 runs (42 atoms, 36 k-points): 78 to 85 s each on 4 vCPUs (Intel Xeon).", "r²SCAN single point with band energies, 4 runs (cell with vacuum): from 2.7 min (126 atoms, 9 k-points, bands at 20 k-points) to 7.7 min (210 atoms, 36 k-points, bands at 14 k-points) on 16 vCPUs, summing to 20 min.", "r²SCAN single point with band energies (42 atoms, 3×3×3 k-mesh, bands at 1 k-point): 28 s on 4 vCPUs (Intel Xeon).", "HSE06 single point with band energies (42 atoms, 3×3×3 k-mesh, bands at 4 k-points): 32 s on 16 vCPUs (AMD EPYC).", "HSE06 single point, 4 runs (cell with vacuum): from 87 s (84 atoms, 4 k-points) to 10 min (126 atoms, 9 k-points) on 16 vCPUs, summing to 16 min.", "Together these used 35 vCPU-hours.", "These runs were for 4 cuts of its faces together."]}}